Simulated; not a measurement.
{"formula": "Mg2Cu", "space_group": "I4/mcm", "property": "plasma frequency and Fermi velocity", "method": {"name": "r²SCAN", "program": "The DFT code and BoltzTraP2 26.3.1", "known_error": "In our tests on 28 metals, its plasma frequencies missed the measured ones by 13% in the median and were mostly too high, most of all in the magnets Fe and FeSn, at 1.7 and 2.6 times the measured."}, "notes": ["BoltzTraP2 interpolated the bands from 196 irreducible k-points. The sums over the Fermi surface are at 300 K, without spin–orbit coupling. The plasma frequency is Drude's, unscreened. All electrons are taken to have one mean free path λ, which isn't calculated. Correlations that make electrons heavier are left out."], "structure": {"cell": {"a": 6.409, "c": 5.195}, "sites": [["Mg", "8h", 0.1685, 0.6685, 0], ["Cu", "4a", 0, 0, 0.25]], "relaxed_in": "r²SCAN", "starting_structure": "a calculated one from the Materials Project"}, "values": {"plasma_frequency_eV": 6.98, "rms_fermi_velocity_1e5_m_per_s": 10.1, "resistivity_times_mean_free_path_1e-16_ohm_m2": 10.8, "lowest_plasma_frequency_eV": 6.7, "highest_plasma_frequency_eV": 7.12, "resistivity_times_mean_free_path_along_best_axis_1e-16_ohm_m2": 10.5, "resistivity_times_mean_free_path_along_worst_axis_1e-16_ohm_m2": 11.4}, "ground_state": {"method": "r²SCAN", "program": "dft", "energy_above_hull_meV_per_atom": 8, "magnetic_order": "none"}, "notes_on_the_results": {"notes": ["The plasma frequency is 7.12 eV in the ab plane and 6.70 along c, with a root mean square of 6.98. On their own k-mesh, these sums have 0.32 states per eV and atom at the Fermi level.", "The resistivity times λ is 10.5 × 10⁻¹⁶ Ω m² in the ab plane and 11.4 along c, with a harmonic mean of 10.8.", "The remaining notes are on the crystal's structure and ground state.", "The crystal lies 8 meV per atom above another structure of this formula, a measured one (COD 1525235) in space group Fddd."]}, "run_times": {"this_property": ["r²SCAN single point with band energies, 3 runs (6 atoms, 8×8×8 k-mesh): from 8 s (bands at 75 k-points) to 14 s (bands at 320 k-points) on 4 vCPUs (AMD EPYC), summing to 31 s.", "BoltzTraP2, band interpolation and Boltzmann transport, 2 runs (6 atoms, 5 bands): 12 s (75 irreducible k-points) and 12 s (196 irreducible k-points) on 4 vCPUs (AMD EPYC).", "Together these used 3.7 vCPU-minutes."]}}